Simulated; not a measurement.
{"formula": "Ga7AlSb8", "space_group": "F-43m", "property": "point defect", "of": {"defect": "Al on Ga's site", "site": ["Ga", "24g", 0.0002, 0.25, 0.25]}, "method": {"name": "HSE06 supercell at one k-point, with the atoms relaxed from where r²SCAN+rVV10 left them after a search in PBEsol, and corrected for its size, with r²SCAN+rVV10's changes of energy in a larger supercell of 128 atoms", "program": "VASP 6.6.1, with our DFT code for the band gap and the permittivities, and pydefect 0.10.1 for the correction", "known_error": "This sort of defect wasn't checked systematically, but donors' levels deeper than 0.1 eV were 0.3 eV from measured ones on average, and anion vacancies' 0.5 eV; those tests had no larger supercell and no relaxation in the hybrid."}, "notes": ["An electron that might trap itself beside it wasn't sought. Only the nearest neighbours are listed, so longer bonds may be left out. An element's sites are numbered in the order in which the structure lists them.", "The remaining notes are on the crystal's structure and ground state.", "Without spin–orbit coupling, a narrow gap in r²SCAN+rVV10 of a compound of Sb, Te, Hg or Tl can be too wide as well as too narrow.", "With spin–orbit coupling a gap in r²SCAN+rVV10 is usually too narrow, so it needn't be nearer the real one than the gap without."], "values": {"host_band_gap_eV": 0.93, "stable_charges": [0], "transition_levels": []}, "structure": {"cell": {"a": 12.222}, "sites": [["Ga", "4a", 0, 0, 0], ["Ga", "24g", 0.0002, 0.25, 0.25], ["Al", "4b", 0.5, 0.5, 0.5], ["Sb", "16e", 0.3746, 0.3746, 0.3746], ["Sb", "16e", 0.875, 0.875, 0.875]], "relaxed_in": "r²SCAN+rVV10", "starting_structure": "an ordered model of a disordered alloy, made by putting other elements into a structure from the Materials Project or the Crystallography Open Database and relaxing it with the learned potential PET-OMat"}, "ground_state": {"method": "r²SCAN+rVV10", "program": "our DFT code", "energy_above_hull_meV_per_atom": 1, "magnetic_order": "none"}, "notes_on_the_results": {"notes": ["Charges from +2 to −2 were calculated, in a supercell of 64 atoms whose images lie 12.2 Å apart. There, at one mean-value k-point, away from Γ, VASP relaxed 33 defect structures with PBEsol, and then, with r²SCAN+rVV10, the best at each charge that the defect held. A relaxation stops, often at its first step in the second functional, once it is predicted to gain under 4 meV more in the first or 8 meV in the second, and that gain is counted. One that runs out of steps may have up to 50 meV left. The size correction (after Kumagai and Oba) uses a static permittivity of 15.6. Each of two sites of Ga had its own search through the charges. The numbers here are for the site Ga2, on which the defect costs least in r²SCAN+rVV10, to within 0.1 eV, in mid-gap.", "VASP then relaxed the perfect cell and one of the defect's structures in HSE06, on the same lattice but without dispersion forces. The perfect cell's atoms hardly moved. The valence-band top is the perfect cell's highest level, moved by r²SCAN's step from its k-point to the true top, and the gap of 0.9 eV is HSE06's by our DFT code. These values leave out spin–orbit coupling, which narrows the ground state's gap by 0.21 eV.", "With r²SCAN+rVV10, VASP also relaxed the states that are stable or nearly so in a larger supercell, of 128 atoms whose images lie 17.3 Å apart, and corrected them likewise. That changed their energies by +0.01 eV at 0. HSE06 wasn't run in that cell, and its energies at those charges are given the same changes.", "The defect is neutral at every Fermi level, with no level found in the gap. No positive state was found to be stable in the gap. No negative state was found to be stable in the gap.", "Counting from the valence-band top, the study from r²SCAN+rVV10's energies, in the same gap, has no level in the gap.", "At a charge of 0, it has 4 Sb at 2.66 Å, where Ga had 4 Sb at 2.64 Å.", "The defect's own relaxation in HSE06 gained 0.00 eV at 0.", "The levels on the other site are only for information, and are from r²SCAN+rVV10's energies in the first supercell, counted from HSE06's valence-band top. On Ga1 it costs 0.01 eV more in mid-gap, and has no level in the gap."]}, "run_times": {"this_property": ["Our DFT code, r²SCAN single point, 2 runs (16 atoms): 11 s (3×3×3 k-mesh) and 19 s (5×5×5 k-mesh) on 4 vCPUs (AMD EPYC).", "Our DFT code, r²SCAN single point with band energies (16 atoms, 4×4×4 k-mesh, bands at 32 k-points): 13 s on 16 vCPUs (AMD EPYC).", "Our DFT code, r²SCAN single point with band energies, 3 runs (16 atoms, 4×4×4 k-mesh): from 15 s (bands at 4 k-points) to 25 s (bands at 11 k-points) on 4 vCPUs (AMD EPYC), summing to 61 s.", "Our DFT code, HSE06 single point with band energies (16 atoms, 4×4×4 k-mesh, bands at 1 k-point): 1.8 min on 16 vCPUs (AMD EPYC).", "Our DFT code, r²SCAN DFPT Γ-point phonons, permittivity and Born charges with their ground state (16 atoms, 5×5×5 k-mesh, further k-points of its own for the field's response): 2.7 min on 16 vCPUs (AMD EPYC).", "pydefect, finite-size charge corrections, 27 runs: 2 to 3 s each on 4 vCPUs (Intel Xeon), summing to 77 s.", "Its runs, timed or not, include those on the perfect crystal, and the semilocal search for the defect's structures."]}}